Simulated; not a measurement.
{"material": "amorphous InGaZnO₄", "defect": "Sn in place of In", "method": "These results are calculated by density functional theory, in the hybrid HSE06 unless a key names another functional. The film is modelled by 6 periodic cells, with no surface, which were chosen from 8 for a low energy and a wide gap. First the learned potential PET-MAD-S 1.6 quenched them from the melt at about 60 K/ps, with springs to keep hot anions from pairing. r²SCAN then aged each by keeping whichever of over 100 local disturbances lowered it, and r²SCAN+rVV10 relaxed it to zero stress. Plain r²SCAN then relaxed its atoms once more. Each site is a random In atom of a cell. The film only relaxes about the defect, and isn't melted or annealed with it, so an impurity that was there during growth may be bonded otherwise. Our plane-wave PAW DFT code relaxed each charge at fixed volume and spin, first in r²SCAN (500 eV) from distorted starts and from the neighbouring charges' structures, and then in HSE06 (450 eV) from the best of those, at the k-point (¼, ¼, ¼), with Γ too for the band edges. Spin–orbit coupling and zero-point motion are left out. Charged cells have Kumagai and Oba's correction, and vertical levels that of Gake et al., both in our own code, with the film's dielectric constants from perturbation theory in r²SCAN, at Γ in one to three of its cells.", "known_error": "In our tests, mostly on vacancies, H and main-group guests in oxides and nitrides, a site's thermodynamic level in HSE06 moved by 0.05 eV in VASP at the same structures (root mean square), by 0.2 in a cell four times as large, and by 0.2 with 60% more starts, which moved a mean of six sites by 0.1. Most hardly moved, and a few by 1 eV or more. Those starts moved HSE06's vertical levels by 0.4 eV, and formation energies in both HSE06 and r²SCAN by 0.2, apart from two sites in Si₃N₄. Where we compared them, HSE06's gaps of such cells lay from about 1.5 eV under measured ones (SiO₂ and AlN) to about 1 over (Nb₂O₅), so whether a level near an edge is in a real film's gap isn't settled.", "check_against_measurements": "In HSE06, eleven vertical levels in amorphous oxides were 0.9 eV from measured absorption, photoemission and detrapping energies (root mean square), which misses our bar of 0.6, though an absorption also has the attraction that these leave out. The error in a change was 1.2 eV, against 2.1 for predicting none. HSE06's thermodynamic levels in two silicate glasses failed against redox potentials in melts: under 80% of pairs were in order, and changes were worse than predicting none. A melt compensates each charge and these cells don't, and the errors follow the defect's charge, by about 1 eV for each unit.", "definitions": "A level is the Fermi level at which two relaxed charges are equal in energy, whatever barrier lies between them. A vertical level keeps the atoms of its first charge, and has no attraction between electron and hole. Each method's edges are its own highest filled and lowest empty levels of the same cell with nothing added. They can be tail states, and they and the film's own traps can lie on the miscoordinated atoms that a fast quench leaves. U is the level at which a charge gains an electron less that at which it loses one. It is given only at sites where every carrier is on or beside the defect, and the spin on the Sn changes in both steps with no bond between anions made or broken, so its mean needn't be the difference of the mean levels. A carrier counts as spread if under about half of it lies in a sphere of 15 atoms' volume. So small a cell can't hold a shallow, hydrogen-like state. A state with no unpaired electron is spin-restricted. Each method has its own state of each charge, which is the lowest that it found, except that one with a spread carrier has to be 0.7 eV lower to count, and one with a carrier trapped elsewhere 0.5 eV. Charges that weren't tried can be lower, as the film itself can trap further carriers. A bond is any contact within 0.45 Å of the covalent radii's sum that no third atom bridges at over 80°. Formation energies have the Fermi level at the method's own valence edge, and exchange atoms with grey Sn and tetragonal In. They leave out what the glass itself gained, where undoing the defect shows a gain. If the Sn held all the change, its formal valence would be the charge plus 3. An atom's spin or share is that in its Voronoi cell.", "charges_tried": ["+1", "0", "−1"], "site": "6 of 6", "place_angstrom": [6.59, 5.05, 0.94], "bonds_of_the_In_that_was_there_in_r2scan": "O at 2.04, O at 2.09, O at 2.10, O at 2.11, O at 2.26 Å", "the_host_cells_atoms_by_number_of_bonds_in_r2scan": {"Ga": {"4": 10, "5": 4, "6": 1}, "In": {"5": 8, "6": 7}, "O": {"3": 29, "4": 31}, "Zn": {"3": 1, "4": 10, "5": 4}}, "structure_before_relaxing_made_from_the_r2scan_host": {"lattice_angstrom": [[10.852, 0.009, 0.116], [0.005, 11.096, 0.023], [0.115, 0.02, 10.898]], "positions_angstrom": {"Ga1": [1.98, 8.16, 0.97], "Ga2": [5.51, 4.21, 3.62], "Ga3": [10.78, 1.68, 2.45], "Ga4": [3.16, 4.22, 8.77], "Ga5": [2.85, 0.72, 4.8], "Ga6": [7.01, 8.14, 6.9], "Ga7": [9.15, 3.21, 10.74], "Ga8": [-0.01, 5.17, 2.72], "Ga9": [3.76, 7.09, 9.47], "Ga10": [5.55, 5.18, 7.57], "Ga11": [4.86, 7.73, 2.02], "Ga12": [4.9, 6.99, 5.09], "Ga13": [1.64, 10.48, 9.37], "Ga14": [3.97, 1.52, 7.95], "Ga15": [0.06, 2.41, 5.04], "In16": [0.74, 5.44, 10.12], "In17": [9.33, 0.13, 10.84], "In18": [3.83, 9.48, 6.91], "In19": [6.89, 8.58, 10.39], "In20": [1.81, 6.89, 6.87], "In21": [9.7, 8.4, 8.48], "In22": [9.42, 7.43, 0.89], "In23": [0.25, 2.29, 8.01], "In24": [10.63, 9.72, 3.07], "In25": [7.03, 9.74, 2.78], "In26": [8.84, 0.07, 5.67], "In27": [7.78, 1.88, 2.81], "In28": [2.65, 11.22, 1.82], "In29": [6.36, 1.34, 10.68], "O30": [7.24, 0.03, 4.24], "O31": [2.4, 2.44, 8.46], "O32": [6.36, 2.83, 1.26], "O33": [9.89, 6.07, 4.13], "O34": [5.69, 9.21, 1.35], "O35": [6.45, 10.56, 9.72], "O36": [4.61, 5.48, 9.2], "O37": [4.25, 0.77, 0.54], "O38": [7.52, 0.29, 1.38], "O39": [4.84, 8.38, 10.06], "O40": [3.23, 7.75, 5.34], "O41": [2.32, 6.85, 10.66], "O42": [8.4, 1.73, 9.76], "O43": [2.53, 4.11, 10.57], "O44": [-0.14, 0.96, 6.41], "O45": [4.26, 1.05, 6.19], "O46": [8.71, 8.5, 2.8], "O47": [10.74, 3.49, 9.83], "O48": [7.59, 7.55, 8.59], "O49": [2.96, 8.03, 8.11], "O50": [9.97, 6.67, 9.68], "O51": [7.92, 4.44, 10.33], "O52": [2.38, 10.36, 5.8], "O53": [7.41, 1.24, 6.77], "O54": [4.79, 6.08, 1.21], "O55": [9.07, 9.21, 10.45], "O56": [1.63, 5.49, 5.31], "O57": [1.62, 2.02, 1.53], "O58": [10.26, 9.62, 5.09], "O59": [10.41, 0.04, 1.59], "O60": [4.02, 0.57, 3.37], "O61": [1.85, 5.41, 2.53], "O62": [0.33, 8.14, 1.71], "O63": [2.05, 2.44, 4.96], "O64": [2.31, 9.88, 11.06], "O65": [9.35, 2.55, 1.52], "O66": [4.03, 3.65, 2.54], "O67": [5.84, 9.59, 6.77], "O68": [3.09, 8.12, 2.42], "O69": [3.36, 10.88, 8.65], "O70": [6.24, 2.58, 4.07], "O71": [5.53, 6.85, 6.8], "O72": [7.85, 7.39, 5.49], "O73": [10.42, 3.55, 6.54], "O74": [10.58, 7.14, 6.85], "O75": [5.79, 7.75, 3.66], "O76": [4.19, 3.95, 7.16], "O77": [1.3, 11.23, 3.43], "O78": [8.48, 9.68, 7.24], "O79": [10.24, 5.44, 1.14], "O80": [9.61, 1.44, 4.08], "O81": [7.25, 4.56, 7.67], "O82": [7.41, 6.98, 0.69], "O83": [0.5, 0.83, 9.68], "O84": [4.46, 5.23, 4.71], "O85": [0.61, 9.52, 8.22], "O86": [7.01, 5.08, 3.0], "O87": [1.76, 5.32, 8.25], "O88": [5.48, 2.07, 8.86], "O89": [0.21, 3.41, 3.37], "Zn90": [6.93, 10.81, 7.91], "Zn91": [4.45, 10.25, 10.31], "Zn92": [3.23, 5.01, 1.14], "Zn93": [7.74, 6.73, 3.68], "Zn94": [10.51, 5.32, 5.87], "Zn95": [1.59, 2.38, 10.54], "Zn96": [7.19, 2.69, 8.01], "Zn97": [9.67, 7.8, 5.23], "Zn98": [2.2, 3.36, 3.05], "Zn99": [2.99, 4.13, 5.66], "Zn100": [5.96, 1.13, 5.34], "Zn101": [0.63, 10.22, 6.4], "Zn102": [4.82, 1.91, 2.2], "Zn103": [8.26, 5.74, 8.96], "Zn104": [2.43, 6.71, 3.83], "Sn105": [6.59, 5.05, 0.94]}}, "gap_in_hse06_ev": 2.77, "gap_in_r2scan_ev": 1.54, "levels": [{"charges": "+1/0", "above_valence_edge_in_hse06_ev": 3.44, "below_conduction_edge_in_hse06_ev": -0.67, "notes_on_hse06": ["Here it lies above the conduction edge, so charge 0 is at best metastable."]}, {"charges": "0/−1", "above_valence_edge_in_hse06_ev": 2.78, "below_conduction_edge_in_hse06_ev": -0.01, "notes_on_hse06": ["Here it lies above the conduction edge, so charge −1 is at best metastable."]}, {"charges": "+1/−1", "above_valence_edge_in_hse06_ev": 3.11, "below_conduction_edge_in_hse06_ev": -0.34, "above_valence_edge_in_r2scan_ev": 2.13, "notes_on_hse06": ["Here it lies above the conduction edge, so charge −1 is at best metastable."]}], "vertical_levels": [{"from_charge": "0", "to_charge": "+1", "above_valence_edge_in_hse06_ev": 2.31, "below_conduction_edge_in_hse06_ev": 0.46}, {"from_charge": "−1", "to_charge": "0", "above_valence_edge_in_hse06_ev": 1.27, "below_conduction_edge_in_hse06_ev": 1.5}], "u_by_charge_in_hse06_ev": {"0": -0.65}, "states_in_hse06": [{"charge": "+1", "unpaired_electrons": 0, "lowest_of_the_charges_tried_at_fermi_levels": "throughout the gap", "formation_energy_in_r2scan_ev": -1.45, "correction_included_in_hse06_ev": 0.17, "bonds_of_the_added_Sn": "O at 1.97, O at 2.00, O at 2.01, O at 2.02, O at 2.10 Å", "other_minima": [{"uncorrected_energy_over_this_in_hse06_ev": 0.15, "unpaired_electrons": 0}], "unpaired_electrons_tried_in_either_method": [0], "starts": {"HSE06": 2, "r²SCAN": 6}, "largest_force_ev_per_angstrom": 0.015, "relaxed_positions_of_atoms_that_moved_over_0.15_angstrom": {"O32": [6.32, 2.98, 1.17]}}, {"charge": "0", "unpaired_electrons": 1, "carriers": "on or beside the defect", "bonds_of_the_added_Sn": "O at 2.04, O at 2.04, O at 2.05, O at 2.13, O at 2.35 Å", "atoms_with_most_spin": [{"atom": "Sn105", "spin": 0.31}], "other_minima": [{"uncorrected_energy_over_this_in_hse06_ev": -0.26, "unpaired_electrons": 1, "carriers": "some spread over the cell"}], "unpaired_electrons_tried_in_either_method": [1], "starts": {"HSE06": 3, "r²SCAN": 13}, "largest_force_ev_per_angstrom": 0.046, "relaxed_positions_of_atoms_that_moved_over_0.15_angstrom": {"Ga1": [1.93, 8.28, 0.86], "Ga11": [4.76, 7.96, 2.08], "In25": [7.15, 9.84, 2.72], "In28": [2.76, 11.02, 1.88], "O40": [3.1, 7.63, 5.28], "O51": [7.99, 4.51, 10.47], "O54": [4.69, 6.29, 1.32], "O56": [1.62, 5.32, 5.5], "O64": [2.22, 9.96, 10.91], "O68": [3.09, 8.76, 2.2], "O70": [6.38, 2.69, 4.12], "O75": [5.65, 7.8, 3.72], "O86": [6.91, 5.18, 2.85], "Zn93": [7.56, 6.86, 3.61], "Zn104": [2.36, 6.4, 4.03], "Sn105": [6.43, 5.14, 0.86]}}, {"charge": "−1", "unpaired_electrons": 0, "carriers": "on or beside the defect", "formation_energy_in_r2scan_ev": 2.81, "correction_included_in_hse06_ev": 0.1, "bonds_of_the_added_Sn": "O at 2.05, O at 2.11, O at 2.12, O at 2.50, Zn at 2.89 Å", "other_minima": [{"uncorrected_energy_over_this_in_hse06_ev": 1.01, "unpaired_electrons": 2, "carriers": "some away from the defect"}], "unpaired_electrons_tried_in_either_method": [0, 2], "starts": {"HSE06": 3, "r²SCAN": 20}, "largest_force_ev_per_angstrom": 0.021, "relaxed_positions_of_atoms_that_moved_over_0.15_angstrom": {"Ga1": [1.94, 8.34, 0.83], "Ga8": [-0.11, 5.05, 2.69], "Ga9": [3.68, 7.2, 9.35], "Ga11": [4.58, 8.2, 2.35], "Ga13": [1.56, 10.57, 9.22], "Ga14": [3.99, 1.68, 7.93], "In18": [3.87, 9.66, 6.92], "O32": [6.41, 2.68, 1.35], "O36": [4.53, 5.6, 9.06], "O40": [3.12, 7.58, 5.15], "O49": [2.95, 8.11, 7.94], "O54": [4.01, 6.5, 2.36], "O56": [1.68, 5.31, 5.33], "O61": [1.7, 5.22, 2.43], "O64": [2.2, 10.0, 10.84], "O68": [2.93, 9.05, 2.21], "O69": [3.3, 11.0, 8.55], "O70": [6.43, 2.67, 4.16], "O75": [5.66, 8.16, 3.87], "O76": [4.18, 3.82, 7.26], "O82": [7.35, 6.89, 0.5], "O84": [4.74, 5.13, 4.98], "O86": [6.89, 5.21, 2.8], "Zn91": [4.36, 10.32, 10.2], "Zn92": [3.4, 5.1, 1.17], "Zn93": [7.85, 6.63, 3.65], "Zn103": [8.18, 5.77, 9.09], "Zn104": [2.54, 6.33, 3.74], "Sn105": [6.27, 5.1, 0.77]}}]}